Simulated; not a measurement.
{"formula": "AgGaGeSe4", "space_group": "I-4", "property": "electronic permittivity and Born charges", "method": {"name": "HSE06 perturbation theory, with the ions held, on the structure from r²SCAN+rVV10", "program": "dft", "known_error": "In our tests of HSE06 on 19 crystals without moments, the electronic permittivity was typically 2% from the measured one, and at worst 35% too low."}, "notes": ["The indices and the reflectance, at normal incidence, hold well below the gap and above the vibrations, and the polarisability is by Clausius and Mossotti's relation. A single permittivity is a mean over directions, and the single index and the reflectance follow from the mean electronic permittivity. The principal indices are listed lowest first, and the birefringence is their spread.", "Tensors have x along a and y in the plane of a and b, and a Born tensor is that of the atom at its site's listed position, with a row for each direction of the field.", "The structure's stability wasn't tested in HSE06.", "The remaining notes are on the crystal's structure and ground state.", "r²SCAN+rVV10 puts Cu's and Ag's filled d levels too high, so such a compound's gap is typically 0.6 to 1.1 eV too narrow, and can close."], "structure": {"cell": {"a": 5.765, "c": 10.458}, "sites": [["Ag", "2a", 0, 0, 0], ["Ga", "2c", 0, 0.5, 0.25], ["Ge", "2b", 0, 0, 0.5], ["Se", "8g", 0.2207, 0.2409, 0.6383]], "relaxed_in": "r²SCAN+rVV10", "starting_structure": "a calculated one, made by putting other elements into a structure from the Materials Project or the Crystallography Open Database and relaxing it with the learned potential PET-OMat"}, "values": {"electronic_permittivity": 7.11, "refractive_index": 2.67, "principal_refractive_indices": [2.662, 2.662, 2.678], "birefringence": 0.017, "reflectance_below_the_gap": 0.207, "electronic_polarisability_Å3_per_formula_unit": 27.8, "electronic_permittivity_tensor": [[7.08, 0, 0], [0, 7.08, 0], [0, 0, 7.17]], "born_charges_e": [{"site": "Ag", "mean": 1.04, "tensor": [[1.16, -0.06, 0], [0.06, 1.16, 0], [0, 0, 0.81]]}, {"site": "Ga", "mean": 2.72, "tensor": [[2.65, -0.6, 0], [0.6, 2.65, 0], [0, 0, 2.87]]}, {"site": "Ge", "mean": 2.76, "tensor": [[2.65, 0.76, 0], [-0.76, 2.65, 0], [0, 0, 2.99]]}, {"site": "Se", "mean": -1.63, "tensor": [[-1.98, -0.17, -0.6], [-0.12, -1.25, 0.12], [-0.58, 0.37, -1.67]]}]}, "ground_state": {"method": "r²SCAN+rVV10", "program": "dft", "energy_above_hull_meV_per_atom": 0, "magnetic_order": "none"}, "run_times": {"this_property": ["HSE06 single point (7 atoms, 3×3×3 k-mesh): 9 s on 16 vCPUs (AMD EPYC).", "HSE06 DFPT permittivity and Born charges with their ground state (7 atoms, 3×3×3 k-mesh, 4×4×4 k-mesh for the field's response in a reduced basis, 8×8×8 k-mesh for the sum of the electric susceptibility, 2×2×2 k-mesh for the exact exchange in that response): 6.3 min on 32 vCPUs (AMD EPYC).", "Together these used 3.4 vCPU-hours."]}}